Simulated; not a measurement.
{"guest": "F", "face": "C54-TiSi₂(111)", "about": "F in place of Si, from the face inwards. That bears on whether it gathers at the face of a growing film of TiSi2, or is buried in it. The face was cut from the crystal with a = 4.81, b = 8.27, c = 8.54 Å, with Si outermost.", "method": "Plane-wave PAW DFT in VASP 6.6.1, with its usual datasets at 450 eV. rev-vdW-DF2 made the structures, from the proposals of the learned potential PET-MAD. RPBE, BEEF-vdW and r²SCAN+rVV10 are single points on those, with all lengths scaled to each one's own lattice. The face is an ideal one, in a small cell with no other defect, and energies are electronic unless they say otherwise. The slab is Ti18Si36, 10.6 Å thick with its lowest 15 atoms held, in a cell of 0.68 nm² by 24.4 Å. Its k-mesh is 3×2 shifted for structures and 5×4 shifted for energies, which are extrapolated from a Gaussian smearing of 0.2 eV, and have a dipole correction. The slab's runs have no spin, and each state was tested for a magnet from one start in rev-vdW-DF2. As the clean slab relaxed, an atom moved by 1.07 Å from the ideal cut. Against rev-vdW-DF2's, lengths are +0.7% in RPBE, -0.1% in BEEF-vdW, -0.4% in r²SCAN+rVV10. The guest is counted from HF less ½ H2, in the gas, and the atom that it replaces from solid Si, which needn't be in equilibrium with this compound.", "search": "One Si atom was replaced in each of 4 of its planes. At each site, PET-MAD relaxed 32 starts up to 1.5 Å off the site, and DFT the lowest one or two that stayed within 2.4 Å of it and left the other atoms on theirs. Any structure in which whole planes of the film had slid was set aside, even if lower, since these values are for the unfaulted film. The guest may be lower between the atoms, on top of the face, or where a neighbour has filled the site, none of which is sought here, and nor is any barrier.", "known_errors": ["Our check against measurements, mostly quoted ones, had only lone atoms in pure metals, with no halogen and only two on a lattice site. It added the interstitials' zero-point energies. For the deepest H's energy against the enthalpy of solution in the bulk, in 14 cases (H), rev-vdW-DF2 was off by a mean 0.11 eV (24% of their mean size), and by 21% in the changes between them, which met our mark. The first figure is 42% in RPBE, 52% in BEEF-vdW and 23% in r²SCAN+rVV10. For the face's state against the deepest, beside the enthalpy of segregation, in 15 cases (C, S, Si and H), rev-vdW-DF2 was off by a mean 0.29 eV (23% of their mean size), and by 56% in the changes between them, which missed our mark. The first figure is 25% in RPBE, 25% in BEEF-vdW and 30% in r²SCAN+rVV10. Those on a lattice site were off by 0.70 eV (50%) and 0.75 eV (79%), against measurements that we had marked beforehand as weak.", "In random samples, the differences between a case's states and tops moved by a mean 0.01 eV (1% of their mean size) and at most 0.10 eV, in 174 cases, with two more k-points each way in rev-vdW-DF2. Lone atoms' formation energies then moved by a mean 0.01 eV (1% of their mean size) and at most 0.14 eV, in 171 cases. The Bader charges' grid wasn't tested.", "Our DFT code, a second code with its own datasets, differed on the energies between states and tops by a mean 0.02 eV (1% of their mean size) and at most 0.14 eV, in 122 cases, and in r²SCAN+rVV10 by a mean 0.02 eV (1% of their mean size) and at most 0.15 eV, in 122 cases. It didn't repeat the formation energies.", "On lattice sites, a larger slab moved those differences in rev-vdW-DF2 by a mean 0.11 eV (13% of their mean size) and at most 0.53 eV, in 18 cases, and the formation energies by a mean 0.09 eV (5% of their mean size) and at most 0.59 eV, in 20 cases.", "Between the atoms, a larger slab moved those differences in rev-vdW-DF2 by a mean 0.08 eV (4% of their mean size) and at most 0.37 eV, in 9 cases, and the formation energies by a mean 0.05 eV (4% of their mean size) and at most 0.20 eV, in 9 cases.", "With three times the starts, on the same potential, 1 of 119 states and 1 of 15 tops were new or over 0.05 eV lower."], "sites": [{"site_under_the_outermost_atoms_Å": 0.0, "the_guest_lies": "beside or over the vacancy, rather than in it", "formation_energy_eV": {"rev-vdW-DF2": -0.91, "RPBE": -0.74, "BEEF-vdW": -0.91, "r²SCAN+rVV10": -1.06, "range": "0.32 eV, 35% of their mean size", "signs": "agree"}, "energy_over_that_at_4.4_Å_eV": {"rev-vdW-DF2": -2.8, "RPBE": -2.99, "BEEF-vdW": -3.0, "r²SCAN+rVV10": -2.9, "range": "0.20 eV, 7% of their mean size", "signs": "agree"}, "in_rev-vdW-DF2": {"move_off_the_site_Å": 1.73, "height_over_the_clean_face's_outermost_atoms_Å": 0.65, "nearest_neighbours_Å": {"Si": [1.79], "Ti": [2.16]}, "bader_charge_e": -0.85, "largest_move_of_a_film_atom_Å": 0.27, "it_and_its_neighbours_Å": "F 0.00 0.00 0.65; Si 0.88 0.78 -0.70; Ti -1.47 -0.18 -0.92"}}, {"site_under_the_outermost_atoms_Å": 0.6, "the_guest_lies": "beside or over the vacancy, rather than in it", "formation_energy_eV": {"rev-vdW-DF2": -0.53, "RPBE": -0.25, "BEEF-vdW": -0.54, "r²SCAN+rVV10": -0.68, "range": "0.43 eV, 86% of their mean size", "signs": "agree"}, "energy_over_that_at_4.4_Å_eV": {"rev-vdW-DF2": -2.42, "RPBE": -2.51, "BEEF-vdW": -2.63, "r²SCAN+rVV10": -2.52, "range": "0.21 eV, 8% of their mean size", "signs": "agree"}, "in_rev-vdW-DF2": {"move_off_the_site_Å": 1.17, "height_over_the_clean_face's_outermost_atoms_Å": -0.3, "nearest_neighbours_Å": {"Ti": [2.0, 2.13]}, "bader_charge_e": -0.77, "largest_move_of_a_film_atom_Å": 0.28, "it_and_its_neighbours_Å": "F 0.00 0.00 -0.30; Ti -0.65 1.15 -1.80; Ti -1.26 -1.61 -0.91"}}, {"site_under_the_outermost_atoms_Å": 3.1, "the_guest_lies": "in the site", "formation_energy_eV": {"rev-vdW-DF2": 1.46, "RPBE": 1.85, "BEEF-vdW": 1.66, "r²SCAN+rVV10": 1.34, "range": "0.51 eV, 32% of their mean size", "signs": "agree"}, "energy_over_that_at_4.4_Å_eV": {"rev-vdW-DF2": -0.43, "RPBE": -0.41, "BEEF-vdW": -0.43, "r²SCAN+rVV10": -0.51, "range": "0.10 eV, 22% of their mean size", "signs": "agree"}, "in_rev-vdW-DF2": {"move_off_the_site_Å": 0.72, "height_over_the_clean_face's_outermost_atoms_Å": -3.82, "nearest_neighbours_Å": {"Ti": [2.06, 2.08]}, "bader_charge_e": -0.8, "largest_move_of_a_film_atom_Å": 0.52, "it_and_its_neighbours_Å": "F 0.00 0.00 -3.82; Ti -0.13 -1.86 -4.70; Ti 0.70 0.96 -5.53"}}, {"site_under_the_outermost_atoms_Å": 4.4, "the_guest_lies": "in the site", "formation_energy_eV": {"rev-vdW-DF2": 1.88, "RPBE": 2.26, "BEEF-vdW": 2.09, "r²SCAN+rVV10": 1.84, "range": "0.42 eV, 21% of their mean size", "signs": "agree"}, "in_rev-vdW-DF2": {"move_off_the_site_Å": 0.67, "height_over_the_clean_face's_outermost_atoms_Å": -4.62, "nearest_neighbours_Å": {"Ti": [2.08, 2.12]}, "bader_charge_e": -0.8, "largest_move_of_a_film_atom_Å": 0.2, "it_and_its_neighbours_Å": "F 0.00 0.00 -4.62; Ti 0.94 1.86 -4.66; Ti 1.58 -1.05 -5.56"}}], "run_times": ["rev-vdW-DF2 single points on a crystal at several volumes in VASP, 2 runs (2 to 6 atoms): 395 to 784 s each on 16 vCPUs (AMD EPYC).", "RPBE single points on a crystal at several volumes in VASP, 2 runs (2 to 6 atoms): 23 to 281 s each on 16 vCPUs (AMD EPYC).", "BEEF-vdW single points on a crystal at several volumes in VASP, 2 runs (2 to 6 atoms): 395 to 917 s each on 16 vCPUs (AMD EPYC).", "r²SCAN+rVV10 single points on a crystal at several volumes in VASP, 2 runs (2 to 6 atoms): 367 to 1,004 s each on 16 vCPUs (AMD EPYC).", "a search with the learned potential PET-MAD, 5 runs (54 atoms): 45 to 68 s each on 16 vCPUs (AMD EPYC).", "rev-vdW-DF2 relaxation of a slab in VASP, with the learned potential PET-MAD choosing the steps, 10 runs (54 atoms): 357 to 732 s each on 16 vCPUs (AMD EPYC, Intel Xeon).", "rev-vdW-DF2 single point on a slab in VASP, with Bader's charges by critic2, 7 runs (54 atoms): 620 to 5,451 s each on 16 vCPUs (AMD EPYC, Intel Xeon).", "RPBE, BEEF-vdW and r²SCAN+rVV10 single points on a slab in VASP, 5 runs (54 atoms): 1,650 to 3,299 s each on 16 vCPUs (AMD EPYC).", "rev-vdW-DF2 test for spin in VASP, 5 runs (54 atoms): 939 to 1,102 s each on 16 vCPUs (AMD EPYC, Intel Xeon).", "rev-vdW-DF2 relaxation of a molecule, and its single points in four functionals, in VASP, 2 runs (2 atoms): 132 to 278 s each on 16 vCPUs (AMD EPYC, Intel Xeon)."]}